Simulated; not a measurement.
{"formula": "MoSbOF9", "space_group": "P2_1/c", "property": "a calculation that gave no result", "of": {"calculation": "the study of a defect", "settings": {"put": "vacancy", "on": "O", "light": true}}, "method": {"name": "the study of a defect, for the crystal as relaxed in r²SCAN+rVV10", "program": "VASP 6.6.1"}, "notes": ["The remaining notes are on the crystal's structure and ground state.", "In a wide-gap oxide of Ti, V, Nb, Ta, Mo or W, the gap in r²SCAN+rVV10 is typically 0 to 15% below the measured edge of absorption, by our tests."], "structure": {"cell": {"a": 7.143, "b": 10.259, "c": 11.451, "beta": 126.07}, "sites": [["Mo", "4e", 0.0021, 0.1828, 0.1536], ["Sb", "4e", 0.4014, 0.0181, 0.6844], ["O", "4e", 0.2589, 0.7467, 0.4417], ["F", "4e", 0.0498, 0.5199, 0.3125], ["F", "4e", 0.0346, 0.1377, 0.0123], ["F", "4e", 0.1308, 0.2531, 0.3311], ["F", "4e", 0.1662, 0.1502, 0.6461], ["F", "4e", 0.1869, 0.6109, 0.145], ["F", "4e", 0.2806, 0.0227, 0.489], ["F", "4e", 0.3763, 0.1128, 0.2815], ["F", "4e", 0.3963, 0.6541, 0.7766], ["F", "4e", 0.4835, 0.5154, 0.6207]], "relaxed_in": "r²SCAN+rVV10", "starting_structure": "a measured one from the Crystallography Open Database"}, "ground_state": {"method": "r²SCAN+rVV10", "program": "our DFT code", "energy_above_hull_meV_per_atom": 0, "magnetic_order": "none"}, "notes_on_the_results": {"notes": ["Its levels aren't settled, since at a charge of +2 and 0 a run didn't finish or didn't settle.", "The remaining notes are on the crystal's structure and ground state.", "Its volume ends 9% smaller than in the measured structure from which it began. The calculation leaves out thermal and zero-point expansion."]}, "run_times": {"this_calculation": ["Our DFT code, r²SCAN single point, 2 runs (48 atoms): 12 s (16 k-points) and 27 s (72 k-points) on 16 vCPUs (AMD EPYC).", "Our DFT code, r²SCAN single point with band energies, 2 runs (48 atoms, 16 k-points): 19 s (bands at 10 k-points) and 31 s (bands at 51 k-points) on 16 vCPUs (AMD EPYC).", "Our DFT code, HSE06 single point with band energies (48 atoms, 12 k-points, bands at 1 k-point): 3.2 min on 32 vCPUs (AMD EPYC).", "Our DFT code, r²SCAN single point with band energies (48 atoms, 36 k-points, bands at 4 k-points): 18 s on 16 vCPUs (AMD EPYC).", "Our DFT code, r²SCAN DFPT Γ-point phonons, permittivity and Born charges with their ground state (48 atoms, 16 k-points, further k-points of its own for the field's response): 3.8 min on 16 vCPUs (AMD EPYC)."]}}